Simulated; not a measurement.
{"material": "amorphous Ge₁₉Se₄₇S₂₂Te₁₂", "family": "selector and phase-change alloys", "design": {"base": "Se", "second": "Te", "second_percent": 12, "third": "Ge", "third_percent": 19, "fourth": "S", "fourth_percent": 22}, "nominal_atomic_percent": {"Ge": 19.0, "S": 22.0, "Se": 47.0, "Te": 12.0}, "method": "One cell of this glass, which learned potentials quenched from the melt and DFT then relaxed. One cell's values scatter about the glass's. The melts were cooled under a load, which was chosen to bring six trial glasses near their measured densities. So fast a quench leaves more disorder than a real glass has, and the composition may really crystallise or unmix. VASP then calculated the cells in r²SCAN+rVV10 at one k-point, without spin. A learned potential proposes how the ions follow a strain or a field, and directions in which it slides are pinned. That can leave one cell's modulus a fifth too high. The moduli are Voigt's averages, an upper bound. Neighbours are counted within 0.4 Å of the sum of their covalent radii but not across four-membered rings, and their means are over the atoms. The mean bond length averages each kind of bond's median. The formation energy is from the elements' crystals and molecules, with no correction. The electrons' responses are plain r²SCAN's. The spectrum is of independent electrons on a finer mesh, with the empty bands raised by HSE06's shift. Tauc's line is fitted where α is 100,000 to 400,000 per cm. The index is at 1550 nm, from that spectrum alone. The index leaves out the defects' absorption, below the Tauc gap or under 0.25 eV in r²SCAN. A nearly gapless cell's index can be a fifth from the others'.", "check_against_measurements": {"summary": "Against measurements on chalcogenide films and glasses, this method's mean error, and its root-mean-square error in a change, were: density 3% low and 4% (32 cases, and 1 with no value); Young's modulus 14% low and 20% (32 cases); index 7% high and 11% (18 cases); dielectric constant κ 4% high and 24% (8 cases, and 2 with no value); Tauc gap 22% low and 29% (27 cases). Over amorphous materials of all sorts, they were 1% high and 2% for 50 bond lengths, and 1% high and 13% for 53 coordination numbers. Between like materials the Tauc gap did no better than predicting no change. There were too few cases to judge dielectric constant κ. No formation energy or thermal conductivity was compared.", "properties": {"density": {"bar": "met", "least_change_taken_as_resolved": "10%"}, "Young's modulus": {"bar": "missed, with an error in a change of 20%, against a bar of 13% and 44% for predicting no change", "least_change_taken_as_resolved": "22%"}, "refractive index": {"bar": "missed, with an error in a change of 11%, against a bar of 3.5% and 22% for predicting no change", "least_change_taken_as_resolved": "13%"}, "mean bond length": {"bar": "missed, with an error in a change of 2.7% among films, against a bar of 2% and 22% for predicting no change", "least_change_taken_as_resolved": "4%"}, "mean coordination number": {"bar": "missed, with an error in a change of 13% (15% among films), against a bar of 10% and 69% for predicting no change", "least_change_taken_as_resolved": "17%"}}, "failed": {"Tauc gap, between like materials": "an error in a change of 29%, against a bar of 9% and 24% for predicting no change"}}, "atoms_in_the_cell": {"Ge": 19, "S": 22, "Se": 47, "Te": 12}, "density_g_per_cm3": 3.973, "youngs_modulus_gpa": 13.988, "mean_coordination": 2.38, "mean_bond_length_angstrom": 2.362, "formation_energy_ev_per_atom": -0.102, "static_dielectric_constant": 7.756, "refractive_index": 2.485, "tauc_gap_ev": 1.535, "bulk_modulus_gpa": 10.717, "shear_modulus_gpa": 5.453, "electronic_dielectric_constant": 6.071, "hse06_gap_between_levels_at_gamma_ev": 1.609, "failures": [], "structure_from_the_learned_potential": {"cubic_cell_side_angstrom": 14.528, "positions_angstrom": {"Ge": [[4.111, 12.733, 9.364], [5.881, 14.196, 1.764], [1.334, 14.413, 8.384], [6.435, 5.962, 7.936], [2.093, 7.605, 11.685], [8.308, 8.902, 0.02], [7.439, 5.781, 1.332], [9.257, 6.381, 8.618], [13.476, 11.145, 0.63], [10.36, 3.017, 8.813], [13.05, 4.205, 6.933], [7.721, 11.394, 2.492], [3.727, 1.79, 2.124], [13.148, 4.004, 3.494], [13.568, 1.591, 9.067], [4.568, 5.154, 3.282], [3.344, 5.491, 9.254], [3.663, 6.13, 5.908], [13.508, 2.7, 0.438]], "S": [[8.302, 5.419, 6.825], [12.004, 9.443, 0.259], [11.39, 2.385, 1.149], [5.601, 11.983, 1.924], [5.305, 7.429, 6.701], [5.108, 4.295, 8.567], [8.012, 0.03, 1.246], [8.907, 10.953, 0.622], [4.324, 4.085, 5.22], [3.097, 12.668, 4.958], [6.721, 5.764, 3.42], [12.514, 6.379, 7.04], [7.374, 6.801, 9.768], [14.348, 4.382, 1.664], [5.978, 6.49, 14.317], [4.577, 0.394, 9.039], [0.63, 0.713, 10.356], [0.197, 8.74, 8.967], [11.64, 5.667, 3.787], [2.291, 4.008, 10.578], [10.75, 5.086, 9.639], [14.042, 3.763, 8.867]], "Se": [[12.403, 12.63, 2.082], [8.028, 3.829, 13.024], [8.453, 9.358, 7.07], [13.069, 9.779, 10.149], [5.948, 8.641, 0.266], [11.046, 11.979, 7.765], [0.166, 7.032, 10.34], [3.177, 1.053, 7.457], [10.57, 13.65, 13.81], [4.136, 10.416, 12.555], [10.349, 10.527, 11.975], [11.089, 2.884, 6.553], [5.36, 1.013, 3.661], [8.068, 2.455, 9.14], [1.814, 9.808, 12.456], [1.954, 12.17, 8.562], [12.012, 1.932, 3.22], [13.956, 0.339, 7.078], [12.881, 7.062, 4.958], [9.364, 7.171, 1.294], [13.51, 3.521, 12.739], [8.297, 13.772, 7.08], [2.19, 6.057, 13.521], [7.764, 3.513, 0.826], [13.419, 7.949, 13.981], [12.763, 14.166, 13.007], [0.137, 3.818, 5.257], [2.357, 9.525, 6.103], [3.578, 10.583, 4.407], [9.088, 8.577, 12.304], [11.457, 1.288, 10.029], [4.044, 7.477, 10.354], [1.895, 5.999, 7.437], [12.905, 11.888, 9.245], [1.556, 1.252, 2.924], [5.641, 11.192, 8.377], [4.32, 0.499, 0.211], [11.649, 4.88, 13.034], [13.938, 12.121, 12.986], [7.116, 9.444, 3.723], [10.266, 8.534, 8.279], [0.938, 10.214, 1.583], [3.419, 4.339, 12.418], [3.876, 4.03, 1.352], [10.124, 3.046, 12.553], [3.178, 7.039, 3.77], [11.862, 12.286, 5.512]], "Te": [[0.369, 7.719, 1.522], [14.485, 10.52, 5.751], [4.17, 12.839, 11.95], [8.75, 13.646, 3.367], [0.789, 12.782, 4.309], [7.584, 1.686, 6.784], [11.237, 10.64, 3.51], [0.424, 0.559, 0.725], [6.266, 12.457, 6.284], [8.854, 14.208, 12.077], [9.221, 8.518, 4.753], [8.962, 11.929, 10.391]]}}, "structure_relaxed_by_dft": {"cubic_cell_side_angstrom": 14.522, "positions_angstrom": {"Ge": [[4.09, 12.555, 10.139], [6.124, 14.498, 1.658], [1.547, 14.386, 8.677], [6.373, 5.824, 7.997], [1.804, 7.536, 11.464], [8.299, 9.222, 0.059], [7.347, 6.125, 1.246], [9.21, 6.151, 8.595], [13.503, 11.19, 0.432], [10.282, 2.711, 8.666], [12.94, 4.013, 6.858], [8.048, 11.746, 2.519], [3.825, 1.987, 1.979], [13.106, 3.966, 3.374], [13.605, 1.52, 9.105], [4.595, 5.289, 3.301], [3.274, 5.307, 9.295], [3.667, 6.046, 6.002], [13.561, 2.686, 0.32]], "S": [[8.187, 5.299, 6.795], [12.024, 9.456, 0.309], [11.458, 2.269, 1.024], [5.918, 12.28, 1.912], [5.231, 7.391, 6.895], [5.051, 4.129, 8.584], [8.254, 0.403, 1.176], [9.128, 11.203, 0.605], [4.546, 4.113, 5.209], [3.17, 12.398, 3.868], [6.641, 6.196, 3.35], [12.198, 6.139, 6.915], [7.386, 6.526, 9.853], [14.39, 4.345, 1.596], [5.868, 7.005, 14.31], [4.673, 0.199, 9.791], [0.632, 0.774, 10.534], [0.123, 8.518, 8.618], [11.642, 5.684, 3.569], [2.18, 3.9, 10.67], [10.712, 4.777, 9.501], [13.954, 3.705, 8.819]], "Se": [[12.409, 12.712, 1.869], [7.904, 4.019, 12.966], [8.397, 9.497, 7.689], [13.213, 9.892, 9.753], [5.955, 9.102, 0.511], [11.214, 12.161, 7.473], [14.43, 6.928, 10.112], [3.592, 0.838, 7.969], [10.644, 13.659, 13.687], [3.7, 9.952, 12.846], [10.327, 10.48, 11.842], [11.087, 2.551, 6.43], [5.46, 1.259, 3.554], [8.005, 2.062, 8.991], [1.495, 9.816, 11.9], [2.006, 12.113, 9.09], [12.044, 1.856, 3.115], [14.297, 0.306, 7.163], [12.825, 6.927, 4.943], [9.333, 7.416, 1.245], [13.39, 3.54, 12.622], [7.92, 13.108, 6.935], [1.826, 6.204, 13.444], [7.634, 3.837, 0.796], [13.366, 7.792, 14.266], [12.78, 14.208, 12.829], [0.055, 3.717, 5.188], [2.748, 9.814, 6.202], [3.536, 10.263, 4.001], [8.703, 8.821, 12.266], [11.459, 1.111, 9.974], [3.889, 7.333, 10.351], [1.853, 5.701, 7.431], [13.253, 11.971, 8.749], [1.703, 1.245, 2.739], [5.562, 10.861, 9.343], [4.596, 0.823, 0.048], [11.532, 4.875, 13.031], [13.869, 12.105, 12.751], [7.375, 9.915, 3.894], [10.28, 8.291, 8.421], [1.066, 10.356, 1.233], [3.145, 4.416, 12.562], [3.831, 4.28, 1.324], [9.95, 3.086, 12.546], [3.004, 6.957, 3.929], [11.615, 12.823, 5.27]], "Te": [[0.355, 7.966, 1.775], [0.325, 10.175, 5.376], [3.979, 12.456, 12.737], [9.088, 14.038, 3.266], [0.814, 12.731, 4.612], [7.439, 1.09, 6.728], [11.554, 10.859, 3.529], [0.553, 0.576, 0.563], [5.736, 11.727, 6.978], [8.832, 14.212, 12.029], [9.297, 9.042, 5.269], [9.239, 12.076, 10.25]]}}, "run_times": ["melt and quench on a learned NEP in LAMMPS, and an anneal on PET-MAD-S 1.6, 6 runs (100 atoms): 669 to 702 s each on 4 vCPUs (Intel Xeon).", "r²SCAN+rVV10 relaxation in VASP, 6 runs (100 atoms): 586 to 2,156 s each on 16 vCPUs (AMD EPYC, Intel Xeon).", "r²SCAN response to a field in VASP, 4 runs (100 atoms): 1,175 to 2,060 s each on 16 vCPUs (AMD EPYC, Intel Xeon).", "r²SCAN+rVV10 force constants in VASP, 4 runs (100 atoms): 588 to 772 s each on 16 vCPUs (AMD EPYC, Intel Xeon).", "r²SCAN+rVV10 elastic constants in VASP, 6 runs (100 atoms): 886 to 1,563 s each on 16 vCPUs (AMD EPYC, Intel Xeon).", "HSE06 levels in VASP, 4 runs (100 atoms): 143 to 234 s each on 16 vCPUs (AMD EPYC, Intel Xeon).", "r²SCAN optical spectrum in VASP, 4 runs (100 atoms): 393 to 608 s each on 16 vCPUs (AMD EPYC, Intel Xeon)."]}